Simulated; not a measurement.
{"formula": "Pd3Zn5", "space_group": "Fmmm", "property": "relaxed structure and formation energy", "method": {"name": "r²SCAN", "program": "dft", "known_error": "On alloys and other crystals with few anions or none in our tests, it missed measured formation enthalpies by 0.05 eV per atom and volumes by 1.5% on average. Its competing phases and elements may have used any of our builds. Put on one zero, their energies agreed within 0.13 meV per atom in nine of ten, but about one magnetic run in fifty ended in another state."}, "notes": ["A learned potential took the relaxation's first steps, and DFT finished it. No distortion of lower symmetry was looked for, except any that an order of spins or orbitals brings, so the crystal may be unstable against one.", "The hull is built from a list of measured and predicted phases of these elements, in the same method. Most of those were relaxed by a learned potential and then loosely by DFT, which in a few left the potential's cell as it was.", "In our tests the cohesive energies of 22 transition metals missed by 0.4 eV per atom on average, and a compound carries its elements' errors in proportion.", "The states at the Fermi level are averaged over about 0.1 eV.", "A label such as Pd1 counts that element's sites, in the structure's order.", "The formation energy is relative to fcc Pd (ferromagnetic in r²SCAN, unlike the real metal; the moments lower that metal by about 10 meV per Pd atom) and hcp Zn."], "values": {"formation_energy_eV_per_atom": -0.45, "energy_above_hull_meV_per_atom": 36, "cohesive_energy_eV_per_atom": 2.91, "band_gap_eV": 0.0, "states_at_fermi_level_per_eV_per_atom": 0.33, "unenhanced_sommerfeld_coefficient_mJ_per_K2_per_mol_of_atoms": 0.79, "density_g_per_cm3": 9.6, "volume_Å3_per_atom": 13.97, "magnetic_order": "none", "dimensions_of_bonding": 3, "is_polar": false, "nearest_neighbours_Å": {"Pd–Zn": 2.63}, "neighbours": {"Pd1": "10 Zn (8 at 2.68 and 2 at 2.79 Å) and 2 Pd at 2.82 Å [cuboctahedron]", "Pd2": "9 Zn (4 at 2.63, 1 at 2.66 and 4 at 2.71 Å) and 3 Pd (2 at 2.80 and 1 at 2.82 Å) [cuboctahedron]", "Zn1": "4 Pd (2 at 2.66 and 2 at 2.79 Å) and 8 Zn at 2.68 Å [cuboctahedron]", "Zn2": "6 Pd (2 at 2.63, 2 at 2.68 and 2 at 2.71 Å) and 6 Zn at 2.68 to 2.79 Å [cuboctahedron]"}, "lowest_mixture_of_other_formulas": [{"formula": "PdZn", "space_group": "P4/mmm", "share_of_atoms": 0.5, "formation_energy_eV_per_atom": -0.596, "structure_is_from": "the Materials Project"}, {"formula": "PdZn3", "space_group": "I4/mmm", "share_of_atoms": 0.5, "formation_energy_eV_per_atom": -0.376, "structure_is_from": "the Materials Project"}], "energy_above_that_mixture_meV_per_atom": 36}, "structure": {"cell": {"a": 5.585, "b": 7.29, "c": 10.978}, "sites": [["Pd", "4a", 0, 0, 0], ["Pd", "8i", 0, 0, 0.2573], ["Zn", "4b", 0, 0, 0.5], ["Zn", "16j", 0.25, 0.25, 0.1261]], "relaxed_in": "r²SCAN", "before_relaxation": {"source": "a calculated one from the Alexandria database", "space_group": "Fmmm", "cell": {"a": 5.597, "b": 7.523, "c": 11.035}, "sites": [["Pd", "4a", 0, 0, 0], ["Pd", "8i", 0, 0, 0.2578], ["Zn", "4b", 0, 0, 0.5], ["Zn", "16j", 0.25, 0.25, 0.1264]]}}, "notes_on_the_results": {"notes": ["Another structure of this formula, one from Alexandria in space group Cmmm, lies 17 meV per atom below the crystal. That structure has a formation energy of −0.467 eV per atom and 14.0 Å³ per atom, and is listed with 8 atoms in its primitive cell. On its own mesh of k-points, that structure's gap is zero in r²SCAN.", "No lower state came from starting with parallel spins."]}, "run_times": {"relaxation_and_ground_state": ["The learned potential PET-MAD, first guess at the structure, which DFT may not use (8 atoms): 12 s on 4 vCPUs (Intel Xeon).", "r²SCAN single point, 5 runs (8 atoms): from 7 s (75 k-points, spin-polarised) to 50 s (972 k-points) on 4 vCPUs, summing to 2.1 min.", "r²SCAN relaxation, 2 runs (8 atoms): 24 s (972 k-points, 6 steps) and 38 s (320 k-points, 13 steps) on 16 vCPUs (Intel Xeon).", "r²SCAN single point with band energies (8 atoms, 384 k-points, bands at 304 k-points): 11 s on 16 vCPUs (AMD EPYC).", "Together these used 29 vCPU-minutes."]}}